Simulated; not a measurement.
{"formula": "Li2AgZrF8", "space_group": "I-4", "property": "relaxed structure and formation energy", "method": {"name": "r²SCAN", "program": "dft", "known_error": "On oxides and halides in our tests, it missed measured formation enthalpies by 0.07 eV per atom and volumes by 1% on average. Its competing phases and elements may have used any of our builds. Put on one zero, their energies agreed within 0.13 meV per atom in nine of ten, but about one magnetic run in fifty ended in another state."}, "notes": ["A learned potential took the relaxation's first steps, and DFT finished it. No distortion of lower symmetry was looked for, except any that an order of spins or orbitals brings, so the crystal may be unstable against one.", "The hull is built from a list of measured and predicted phases of these elements, in the same method. Most of those were relaxed by a learned potential and then loosely by DFT, which in a few left the potential's cell as it was.", "In our tests the cohesive energies of 22 transition metals missed by 0.4 eV per atom on average, and a compound carries its elements' errors in proportion.", "A label such as Li1 counts that element's sites, in the structure's order.", "The formation energy is relative to bcc Li, fcc Ag, ω-Zr (lower in r²SCAN than its usual form) and F₂ molecules.", "Our list of phases has no other structure of this formula, so none was compared.", "r²SCAN can choose the wrong magnetic order, or give one to a crystal that really has none."], "caution": "Some of these results are doubtful; see the notes after them.", "values": {"formation_energy_eV_per_atom": -3.06, "energy_above_hull_meV_per_atom": 42, "cohesive_energy_eV_per_atom": 4.62, "band_gap_eV": 0.87, "gap_is_direct": false, "least_direct_gap_eV": 0.9, "density_g_per_cm3": 4.42, "volume_Å3_per_atom": 11.42, "magnetic_order": "ferromagnetic", "kind_of_order_is_decided_in_this_method": false, "net_moment_μB_per_formula_unit": 1.0, "dimensions_of_bonding": 3, "is_polar": false, "nearest_neighbours_Å": {"Li–F": 1.86, "Zr–F": 2.04, "Ag–F": 2.2}, "neighbours": {"Li1": "4 F at 1.92 Å [LiF₄, with angles of 101 and 128°]", "Li2": "4 F at 1.86 Å [LiF₄, with angles of 98 and 136°]", "Ag": "8 F (4 at 2.20 and 4 at 2.49 Å) [distorted AgF₈ triangular dodecahedron]", "Zr": "8 F (4 at 2.04 and 4 at 2.21 Å) [ZrF₈ triangular dodecahedron]", "F1": "1 Li at 1.92 Å, 1 Ag at 2.20 Å and 1 Zr at 2.21 Å", "F2": "1 Li at 1.86 Å, 1 Zr at 2.04 Å and 1 Ag at 2.49 Å"}, "shortest_distances_of_other_pairs_Å": {"Li–Ag": 3.62, "Li–Zr": 3.62, "Li–Li": 3.66, "Ag–Zr": 3.66}, "lowest_mixture_of_other_formulas": [{"formula": "Li2ZrF6", "space_group": "P2_1/c", "share_of_atoms": 0.75, "formation_energy_eV_per_atom": -3.692, "structure_is_from": "the Materials Project"}, {"formula": "AgF2", "space_group": "Pbca", "share_of_atoms": 0.25, "formation_energy_eV_per_atom": -1.328, "structure_is_from": "the Materials Project"}], "energy_above_that_mixture_meV_per_atom": 42}, "structure": {"cell": {"a": 5.113, "c": 10.483}, "sites": [["Li", "2a", 0, 0, 0], ["Li", "2c", 0, 0.5, 0.25], ["Ag", "2b", 0, 0, 0.5], ["Zr", "2d", 0, 0.5, 0.75], ["F", "8g", 0.1585, 0.2967, 0.9196], ["F", "8g", 0.2053, 0.7678, 0.3169]], "relaxed_in": "r²SCAN", "before_relaxation": {"source": "a calculated one from the Open Quantum Materials Database", "space_group": "I-4", "cell": {"a": 5.008, "c": 10.253}, "sites": [["Li", "2a", 0, 0, 0], ["Li", "2c", 0, 0.5, 0.25], ["Ag", "2b", 0, 0, 0.5], ["Zr", "2d", 0, 0.5, 0.75], ["F", "8g", 0.1589, 0.287, 0.9182], ["F", "8g", 0.2031, 0.7579, 0.3219]]}}, "notes_on_the_results": {"notes": ["The lowest orders that were compared lie within 1 meV per magnetic atom of each other, so in this method the crystal would order only below about 10 K, if at all, unless other pairs of spins couple more strongly.", "Through its 4 F, each Li shares corners with 4 Ag and 4 Zr. Through its 8 F, Ag shares edges with 4 Zr, and corners with 8 Li. Through its 8 F, Zr shares edges with 4 Ag, and corners with 8 Li.", "The magnetic order is undecided, since the lowest states are too close to rank with confidence.", "The band gap is indirect, from a point near k = (0.04, 0.33, 0) to Γ. Both edges of the gap belong to the minority spin. The least direct gap within one spin lies at a point near k = (0.19, 0.03, 0). Here k is in the reciprocal axes of the conventional cell.", "Without a U, the gap in r²SCAN of a compound with moments on an open d shell can be several times too narrow."]}, "run_times": {"relaxation_and_ground_state": ["The learned potential PET-MAD, first guess at the structure, which DFT may not use (12 atoms): 8 s on 4 vCPUs (AMD EPYC).", "r²SCAN single point, 7 runs: from 5 s (12 atoms, 75 k-points, spin-polarised) to 14 s (12 atoms, 300 k-points, spin-polarised) on 4 vCPUs (AMD EPYC), summing to 63 s.", "r²SCAN single point, 3 runs (24 atoms, spin-polarised): from 6 s (64 k-points, light settings) to 22 s (144 k-points) on 16 vCPUs (AMD EPYC), summing to 36 s.", "r²SCAN relaxation (12 atoms, 128 k-points, spin-polarised, 8 steps): 7 s on 16 vCPUs (AMD EPYC).", "r²SCAN single point with band energies, 2 runs (12 atoms, 288 k-points, spin-polarised): 6 s (bands at 23 k-points) and 11 s (bands at 144 k-points) on 16 vCPUs (AMD EPYC).", "Together these used 21 vCPU-minutes."]}}